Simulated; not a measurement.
{"material": "amorphous Si₂Tb₂O₇ on InP", "family": "amorphous insulators on silicon, germanium and other cubic channels", "design": {"channel": "InP", "host": "Si", "guest": "Tb", "share": 0.5, "nitrogen": 0}, "what": "one cell of amorphous Si₂Tb₂O₇", "formula": "Tb20O70Si20", "method": "Quenched from the melt with the learned potential PET-MAD, which also gave the vibrations, and relaxed with its cell in r²SCAN (our DFT code). The gap with vibrations is from one snapshot, so its difference from the gap at rest is noisy. A gap is at Γ. It passes over one filled level for every 20 anions, and up to as many empty ones that are spread over fewer than ten atoms. The optical permittivity is from r²SCAN in VASP.", "check_against_measurements": {"summary": "This method failed its check, against internal photoemission from one group on 12 channels and photoemission from seven groups on silicon. Between channels, a change in the insulator's conduction edge over the channel's valence edge was 0.68 eV off (root mean square), where 0.5 was allowed and predicting no change gives 0.70. A change of insulator was 0.69 eV off for electrons, against 0.64, and 0.87 for holes, against 0.92. Without silica, both were about twice as far off as predicting no change. Against internal photoemission, the conduction edges of insulators other than silica lay 0.5 eV too low on silicon, on average, and 0.5 eV too high on germanium. Barriers for holes were 0.7 eV too high on average, and Al₂O₃'s and HfO₂'s on silicon 0.9 to 2.3 eV too high. Nine of the alloy channels weren't compared, SiGe among them. The channel's gap, which the barrier for electrons subtracts, is unchecked, as are the density, the permittivity and the bonds.", "properties": {}}, "known_limit": "Where our DFT code holds a lanthanide's 4f shell in the core, it uses pslibrary's PAW files with an added f projector. That projector was set by agreement with VASP, so a repeat in VASP isn't wholly independent.", "caveats": ["The learned potential treated Tb as Y. DFT has Tb with its 4f shell in the core, so the edges leave out any 4f levels.", "By our own rule, a cell is partly crystallised if its cations' strongest Bragg peak is over half a perfect crystal's. Glassy ones have 0.15 to 0.4 of it, and some lie between.", "The hybrid's gaps of these glasses can miss those of real films by about 2 eV either way. Silica's is 9.9 eV against a measured 8.9 (Afanas'ev and Stesmans, 2000)."], "quench_ps": 13.8, "partly_crystallised": false, "density_g_cm3": 5.1, "optical_permittivity_zz": 2.89, "gap_ev": {"r2scan": 4.757, "hse06": 5.786, "dielectric_dependent_pbe0": 7.424, "dielectric_dependent_pbe0_with_vibrations": 7.21}, "cations": {"Si": {"anions_around": 4.0, "median_bond_angstrom": 1.628}, "Tb": {"anions_around": 6.5, "median_bond_angstrom": 2.315}}, "largest_force_left_ev_angstrom": 0.046, "structure_from_learned_potential": {"lattice_angstrom": [[11.66, 0.0, 0.0], [0.0, 11.66, 0.0], [0.0, 0.0, 11.66]], "sites_fractional": [["O", 0.1123, 0.0097, 0.3837], ["O", 0.2328, 0.3654, 0.1395], ["O", 0.3964, 0.5271, 0.0312], ["O", 0.7956, 0.7051, 0.3033], ["O", 0.2382, 0.8535, 0.4948], ["Si", 0.6815, 0.0924, 0.8308], ["O", 0.7665, 0.2775, 0.1423], ["O", 0.131, 0.5994, 0.5093], ["O", 0.896, 0.6279, 0.4997], ["Tb", 0.002, 0.3627, 0.8385], ["O", 0.5409, 0.3645, 0.0684], ["Si", 0.0263, 0.6566, 0.4462], ["O", 0.8782, 0.1329, 0.3325], ["O", 0.9639, 0.3578, 0.2143], ["Si", 0.4891, 0.0358, 0.504], ["O", 0.0324, 0.7379, 0.8894], ["Si", 0.3178, 0.3555, 0.7795], ["Tb", 0.7053, 0.3214, 0.9649], ["Si", 0.8177, 0.0128, 0.3086], ["Tb", 0.8253, 0.4629, 0.6038], ["Si", 0.9024, 0.8036, 0.8799], ["O", 0.8917, 0.9358, 0.214], ["O", 0.5311, 0.1368, 0.5948], ["Si", 0.4691, 0.4222, 0.9674], ["O", 0.2064, 0.1839, 0.0078], ["O", 0.2587, 0.0544, 0.587], ["O", 0.808, 0.7218, 0.8173], ["O", 0.5835, 0.9836, 0.4211], ["O", 0.8634, 0.8232, 0.0124], ["O", 0.389, 0.2078, 0.1637], ["O", 0.1878, 0.0482, 0.8251], ["Si", 0.1173, 0.1066, 0.9327], ["O", 0.8093, 0.4646, 0.3914], ["O", 0.1426, 0.2697, 0.5359], ["O", 0.5626, 0.4582, 0.8709], ["O", 0.2249, 0.6827, 0.9742], ["Tb", 0.1128, 0.1399, 0.6754], ["Tb", 0.6656, 0.8168, 0.4314], ["Tb", 0.0623, 0.0277, 0.1936], ["O", 0.7058, 0.5783, 0.6893], ["Tb", 0.103, 0.4852, 0.2061], ["O", 0.6507, 0.9613, 0.8518], ["O", 0.012, 0.6119, 0.3151], ["O", 0.9214, 0.9131, 0.8003], ["O", 0.1812, 0.1664, 0.2311], ["Tb", 0.7437, 0.9672, 0.0523], ["O", 0.4401, 0.9254, 0.5745], ["Si", 0.5378, 0.5829, 0.4343], ["Tb", 0.4783, 0.8802, 0.8255], ["O", 0.4284, 0.6903, 0.8806], ["O", 0.4083, 0.1062, 0.4157], ["O", 0.2946, 0.8547, 0.7245], ["O", 0.03, 0.7965, 0.4335], ["Tb", 0.2923, 0.7558, 0.2865], ["Si", 0.0934, 0.6272, 0.9575], ["O", 0.34, 0.3367, 0.3897], ["Tb", 0.9623, 0.7564, 0.1937], ["Tb", 0.8706, 0.9601, 0.6233], ["Si", 0.7175, 0.7164, 0.7108], ["O", 0.9295, 0.1526, 0.6232], ["O", 0.2715, 0.5741, 0.2543], ["O", 0.3692, 0.3446, 0.9076], ["Tb", 0.165, 0.4403, 0.5986], ["Tb", 0.5161, 0.0945, 0.2553], ["O", 0.4254, 0.051, 0.7788], ["Tb", 0.231, 0.1711, 0.4125], ["O", 0.9933, 0.4427, 0.6647], ["O", 0.0354, 0.6149, 0.0822], ["O", 0.4991, 0.5164, 0.5519], ["Tb", 0.1887, 0.8753, 0.8846], ["Si", 0.9065, 0.2829, 0.1119], ["O", 0.9627, 0.1588, 0.0952], ["O", 0.5345, 0.4797, 0.3425], ["Si", 0.8005, 0.6011, 0.3936], ["O", 0.1328, 0.8284, 0.2118], ["O", 0.4856, 0.7067, 0.3993], ["O", 0.5858, 0.1972, 0.8123], ["Si", 0.4305, 0.8776, 0.092], ["Si", 0.3627, 0.6582, 0.996], ["Tb", 0.3955, 0.4239, 0.2251], ["Si", 0.3019, 0.9234, 0.6045], ["Si", 0.1063, 0.9074, 0.4748], ["Si", 0.4788, 0.1612, 0.7257], ["O", 0.0905, 0.9889, 0.0058], ["O", 0.0249, 0.1793, 0.8593], ["O", 0.1877, 0.314, 0.7609], ["O", 0.0984, 0.5123, 0.8891], ["Si", 0.8141, 0.2194, 0.6585], ["O", 0.3277, 0.4811, 0.7216], ["O", 0.3541, 0.9031, 0.9772], ["Tb", 0.7771, 0.2876, 0.3328], ["O", 0.4009, 0.7356, 0.1088], ["O", 0.8919, 0.3602, 0.992], ["O", 0.0533, 0.95, 0.5956], ["O", 0.7582, 0.2874, 0.5494], ["Si", 0.2552, 0.2278, 0.1303], ["O", 0.699, 0.0245, 0.2301], ["O", 0.5961, 0.2408, 0.3453], ["O", 0.3953, 0.9255, 0.2167], ["O", 0.7546, 0.8033, 0.607], ["Tb", 0.5037, 0.5746, 0.7348], ["O", 0.562, 0.9073, 0.0614], ["O", 0.6753, 0.6206, 0.4604], ["Tb", 0.4959, 0.3223, 0.4754], ["O", 0.8161, 0.3168, 0.7601], ["O", 0.5839, 0.749, 0.7345], ["O", 0.8087, 0.941, 0.4282], ["O", 0.4042, 0.2759, 0.6964], ["O", 0.7429, 0.1339, 0.9477], ["O", 0.7471, 0.101, 0.7062]]}, "structure_after_r2scan": {"lattice_angstrom": [[11.66, 0.26, -0.622], [0.26, 11.685, 0.183], [-0.622, 0.183, 11.657]], "sites_fractional": [["O", 0.0967, 0.0223, 0.3764], ["O", 0.2347, 0.3615, 0.1381], ["O", 0.4051, 0.5142, 0.0326], ["O", 0.7869, 0.7004, 0.291], ["O", 0.2291, 0.8627, 0.4999], ["Si", 0.6879, 0.0938, 0.8323], ["O", 0.7835, 0.299, 0.15], ["O", 0.134, 0.6227, 0.5378], ["O", 0.9015, 0.6362, 0.4941], ["Tb", 0.004, 0.3622, 0.8487], ["O", 0.5589, 0.3499, 0.0727], ["Si", 0.029, 0.6682, 0.4513], ["O", 0.8408, 0.1352, 0.3442], ["O", 0.9989, 0.3557, 0.2247], ["Si", 0.4824, 0.0294, 0.5094], ["O", 0.033, 0.7349, 0.8919], ["Si", 0.3173, 0.3546, 0.7781], ["Tb", 0.7154, 0.3219, 0.9644], ["Si", 0.8116, 0.0093, 0.3083], ["Tb", 0.8054, 0.4715, 0.6042], ["Si", 0.9065, 0.8095, 0.8823], ["O", 0.8902, 0.9457, 0.2151], ["O", 0.5147, 0.137, 0.5956], ["Si", 0.4776, 0.4131, 0.9701], ["O", 0.1922, 0.1963, 0.9928], ["O", 0.252, 0.0648, 0.5832], ["O", 0.8033, 0.7332, 0.8281], ["O", 0.5894, 0.9858, 0.4457], ["O", 0.8796, 0.8339, 0.0141], ["O", 0.3925, 0.2046, 0.1442], ["O", 0.1859, 0.0499, 0.8142], ["Si", 0.1181, 0.1052, 0.9158], ["O", 0.8184, 0.4625, 0.3911], ["O", 0.1309, 0.2848, 0.5229], ["O", 0.5622, 0.4549, 0.8763], ["O", 0.2311, 0.678, 0.9783], ["Tb", 0.1001, 0.1513, 0.658], ["Tb", 0.6672, 0.8156, 0.4225], ["Tb", 0.0711, 0.0196, 0.1803], ["O", 0.7029, 0.586, 0.7003], ["Tb", 0.1251, 0.4862, 0.2218], ["O", 0.6575, 0.9642, 0.8543], ["O", 0.0261, 0.6109, 0.3258], ["O", 0.9288, 0.9123, 0.7955], ["O", 0.2007, 0.1487, 0.2172], ["Tb", 0.7391, 0.959, 0.0537], ["O", 0.4359, 0.9255, 0.5838], ["Si", 0.5467, 0.5793, 0.437], ["Tb", 0.4806, 0.8808, 0.8378], ["O", 0.4275, 0.6837, 0.8834], ["O", 0.3931, 0.083, 0.4055], ["O", 0.2959, 0.8618, 0.7271], ["O", 0.0238, 0.8063, 0.418], ["Tb", 0.3127, 0.7441, 0.2787], ["Si", 0.1001, 0.6246, 0.9674], ["O", 0.3421, 0.3287, 0.3852], ["Tb", 0.969, 0.7583, 0.1988], ["Tb", 0.8622, 0.9666, 0.6168], ["Si", 0.7085, 0.7239, 0.7167], ["O", 0.9067, 0.1632, 0.6083], ["O", 0.2965, 0.5661, 0.2547], ["O", 0.3792, 0.3351, 0.9075], ["Tb", 0.1436, 0.4474, 0.6059], ["Tb", 0.5047, 0.0856, 0.2606], ["O", 0.4238, 0.0559, 0.7843], ["Tb", 0.2227, 0.1798, 0.4072], ["O", 0.9796, 0.4449, 0.6723], ["O", 0.0499, 0.6192, 0.091], ["O", 0.5096, 0.5175, 0.5541], ["Tb", 0.1829, 0.8709, 0.8709], ["Si", 0.9221, 0.2918, 0.1267], ["O", 0.9632, 0.1628, 0.1073], ["O", 0.5463, 0.474, 0.3513], ["Si", 0.8046, 0.5991, 0.387], ["O", 0.1395, 0.8259, 0.2134], ["O", 0.4894, 0.7046, 0.3975], ["O", 0.5872, 0.1988, 0.8074], ["Si", 0.4418, 0.8601, 0.0873], ["Si", 0.3705, 0.648, 0.9964], ["Tb", 0.4154, 0.3954, 0.2231], ["Si", 0.2982, 0.9317, 0.6062], ["Si", 0.0956, 0.9171, 0.4675], ["Si", 0.4717, 0.1615, 0.7252], ["O", 0.0995, 0.9909, 0.9934], ["O", 0.0146, 0.1761, 0.8386], ["O", 0.1861, 0.315, 0.7602], ["O", 0.1018, 0.5086, 0.9044], ["Si", 0.7977, 0.2257, 0.658], ["O", 0.3217, 0.4829, 0.7233], ["O", 0.3492, 0.8946, 0.9769], ["Tb", 0.7482, 0.2964, 0.3307], ["O", 0.417, 0.7206, 0.1105], ["O", 0.9009, 0.364, 0.9987], ["O", 0.043, 0.9592, 0.5839], ["O", 0.7181, 0.2988, 0.5522], ["Si", 0.2536, 0.2255, 0.1193], ["O", 0.6832, 0.0065, 0.2296], ["O", 0.5682, 0.2485, 0.3348], ["O", 0.4237, 0.9096, 0.2112], ["O", 0.7406, 0.8068, 0.6101], ["Tb", 0.4974, 0.5802, 0.7367], ["O", 0.5652, 0.8785, 0.0398], ["O", 0.6868, 0.6144, 0.4615], ["Tb", 0.5029, 0.325, 0.4894], ["O", 0.8105, 0.3214, 0.7574], ["O", 0.5761, 0.7533, 0.7399], ["O", 0.8141, 0.9271, 0.4241], ["O", 0.395, 0.2793, 0.6916], ["O", 0.7513, 0.1308, 0.9544], ["O", 0.7474, 0.105, 0.7113]]}, "run_times": ["r²SCAN and HSE06 on the channel's crystal in our DFT code (8 atoms): 28 s on 16 vCPUs (AMD EPYC).", "melt, quench and vibrations of the glass with PET-MAD, 6 runs (110 atoms): 1,655 to 3,302 s each on 4 vCPUs (AMD EPYC).", "r²SCAN relaxation of the glass in our DFT code, 6 runs (110 atoms): 213 to 869 s each on 16 vCPUs (AMD EPYC, Intel Xeon).", "levels of the glass in our DFT code, once with HSE06 and twice with dielectric-dependent PBE0, 6 runs (110 atoms): 219 to 631 s each on 16 vCPUs (AMD EPYC, Intel Xeon).", "melt and quench of the insulator on the channel with PET-MAD, 10 runs (243 atoms): 1,167 to 7,077 s each on 16 vCPUs (AMD EPYC).", "r²SCAN relaxation of the stack in our DFT code, 10 runs (243 atoms): 232 to 1,166 s each on 16 vCPUs (Intel Xeon)."]}